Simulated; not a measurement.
{"formula": "NiCu4Zn3", "space_group": "C2/m", "property": "orbital make-up of the electronic states", "method": {"name": "r²SCAN, with Löwdin's projections of the states", "program": "our DFT code", "known_error": "In our tests on 61 crystals, our DFT code and VASP agreed within 0.05 eV on a centre and 1 point on a share nine times in ten, but another choice of orbitals often changes a share by 10 to 60% of itself, and typically moves a centre by 0.1 eV, or by 0.3 for an early metal's d and 0.7 for a metal's p."}, "notes": ["Our DFT code projects the states on free atoms' orbitals, made orthogonal by Löwdin's method, and our own script averages over energy, so counts and shares are approximate.", "A shell's centre is the mean energy of the middle 80% of its filled states, over all its element's atoms, and its marks are the means around their 10% and 90% points. Its count includes its share of the bonds, so a formally empty shell has one too.", "In our tests against measurement (in arXiv:1505.05245 and arXiv:2007.11150), r²SCAN put the d states of Zn and Cd 1.6 to 3.2 eV too high.", "Energies are from the Fermi level, and states are counted down to −12 eV, or −17 for Zn 3d. A shell may have gaps between its marks, so its centre is a mean and needn't be a level. Weight in a distant band can pull a mark far out, and the centre too.", "Densities of states are of both spins, and are converged to about 5%, except beside narrow peaks and in dips. Those at the Fermi level are averaged over about 0.1 eV, so beside a steep edge they take in its tail."], "caution": "Some of these results are doubtful; see the notes after them.", "values": {"filled_shells": {"Ni 3d": {"electrons_per_atom": 9.0, "centre_eV": -1.51, "lower_mark_eV": -3.5, "upper_mark_eV": -0.6}, "Cu 3d": {"electrons_per_atom": 9.8, "centre_eV": -3.22, "lower_mark_eV": -4.5, "upper_mark_eV": -2.0}, "Zn 3d": {"electrons_per_atom": 10.0, "centre_eV": -7.83, "lower_mark_eV": -8.5, "upper_mark_eV": -7.1}}, "states_at_the_fermi_level_per_eV_per_atom": 0.31, "mean_states_per_eV_per_atom_in_ranges_from_the_fermi_level": {"−1.5 to 0 eV": 0.75, "−0.3 to 0 eV": 0.34, "0 to 0.3 eV": 0.29, "0 to 1.5 eV": 0.27}, "shares_at_the_fermi_level_percent": {"Ni 3d": 27, "Cu 3d": 14, "Zn 3d": 1, "the rest": 59}, "states_at_the_fermi_level_per_eV_per_atom_of_its_element": {"Ni 3d": 0.65, "Cu 3d": 0.084, "Zn 3d": 0.008}}, "structure": {"cell": {"a": 17.27, "b": 2.603, "c": 4.414, "beta": 104.74}, "sites": [["Ni", "2a", 0, 0, 0], ["Cu", "4i", 0.1234, 0, 0.4623], ["Cu", "4i", 0.3774, 0, 0.0305], ["Zn", "2d", 0, 0.5, 0.5], ["Zn", "4i", 0.2508, 0, 0.2499]], "relaxed_in": "r²SCAN", "starting_structure": "a calculated one from the Alexandria database"}, "ground_state": {"method": "r²SCAN", "program": "our DFT code", "energy_above_hull_meV_per_atom": 58, "magnetic_order": "none"}, "notes_on_the_results": {"notes": ["Within 1.5 eV of the Fermi level the density of states, per eV and atom and averaged over about 0.1 eV, is highest (1.22) at −1.20 eV. Within 1.5 eV of the Fermi level it is lowest (0.25) at +1.10 eV.", "The rest of the states lies in shells that aren't named, such as most elements' outer s, or in no orbital, as between the atoms. At the Fermi level it is so large that the named shells are a poor description. Most metals' empty p shells aren't projected on, so their neighbours' counts and shares take in part of that weight.", "The remaining notes are on the crystal's structure and ground state.", "Another structure of this formula, one from Alexandria in space group Immm, lies 54 meV per atom below the crystal."]}, "run_times": {"this_property": ["Our DFT code, r²SCAN single point with density of states (8 atoms, 1,568 k-points, 9,375-point k-mesh for the density of states): 86 s on 16 vCPUs (AMD EPYC)."]}}